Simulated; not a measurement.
{"formula": "Rb5InI6", "space_group": "C2/m", "property": "Bader charges", "method": {"name": "r²SCAN+rVV10, with Bader's analysis of the density", "program": "our DFT code", "known_error": "In our tests on over 100 crystals, our DFT code's and VASP's mean charges of an element differed by 0.01 e in the median, and by about 0.3 e at most, in perchlorates, where our DFT code's match a calculation with all the electrons."}, "notes": ["A Bader charge is not an oxidation state: in a salt it's usually smaller, and in an alloy it also counts how the atoms share the space.", "Our own script averages the atoms' charges, and gives any maximum of the density on a bond between two like atoms of a non-metal or metalloid to those atoms.", "The values leave out spin–orbit coupling.", "The remaining notes are on the crystal's structure and ground state.", "The gap of a halide in r²SCAN+rVV10 is typically 25 to 35% too narrow, by our tests."], "values": {"mean_charges_e": {"Rb": 0.82, "In": 0.65, "I": -0.79}, "mean_basin_volumes_Å3": {"Rb": 30.6, "In": 34.6, "I": 62.2}}, "structure": {"cell": {"a": 8.863, "b": 15.356, "c": 8.867, "beta": 109.48}, "sites": [["Rb", "2a", 0, 0, 0], ["Rb", "4g", 0, 0.3315, 0], ["Rb", "4h", 0, 0.1661, 0.5], ["In", "2d", 0, 0.5, 0.5], ["I", "4i", 0.2572, 0, 0.746], ["I", "8j", 0.2441, 0.3373, 0.7447]], "relaxed_in": "r²SCAN+rVV10", "starting_structure": "a calculated one from the Alexandria database"}, "ground_state": {"method": "r²SCAN+rVV10", "program": "our DFT code", "energy_above_hull_meV_per_atom": 15, "magnetic_order": "none"}, "run_times": {"this_property": ["Our DFT code, r²SCAN+rVV10 single point with Bader charges (12 atoms, 80 k-points): 19 s on 16 vCPUs (Intel Xeon)."]}}